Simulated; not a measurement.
{"formula": "NiTa2O6", "space_group": "P4_2/mnm", "property": "the electronic and static permittivities, Born charges and optical vibrations at Γ", "method": {"name": "the dielectric response, starting from the crystal as relaxed in PBE+U (U = 6.2 eV on Ni)", "program": "our DFT code", "run_in": "PBE+U", "as_run": ["Our DFT code calculated the response to a field and the vibrations at Γ by perturbation theory in PBE+U, for the relaxed crystal, in its magnetic order and averaged over that order's domains."], "by_quantity": ["birefringence: PBE+U, of the electrons alone, at long wavelengths; in size", "refractive index: PBE+U, of the electrons alone, at long wavelengths"], "in_general": "Perturbation theory gives the electronic permittivity and, except in most magnets, the Born charges. Where it can't take the ground state's functional, another stands in. Harmonic vibrations give the ions' part. Against measurements, r²SCAN's electronic permittivity was typically 5% off (HSE06's 2%), at worst 31% high or 66% low, and the top frequency 3%. Across 120 crystals, r²SCAN's static permittivity was typically 4% off below 20, and 21% above. Our DFT code gives the electrons' response and force constants. A repeat uses VASP. Our own scripts take slopes where runs give only forces or Berry phases, impose symmetry and sum rules, find the modes, and apply Gonze and Lee's formulas."}, "notes": ["Our DFT code calculated the response to a field and the vibrations at Γ by perturbation theory in PBE+U, for the relaxed crystal, in its magnetic order and averaged over that order's domains."], "values": {"electronic_permittivity": 5.53, "static_permittivity": 33.8, "refractive_index": 2.352, "birefringence": 0.111, "lowest_optical_vibration_at_Γ_in_cm⁻¹": 22, "highest_vibration_at_Γ_without_the_longitudinal_shift_in_cm⁻¹": 850, "highest_vibration_at_Γ_with_the_longitudinal_shift_in_cm⁻¹": 850}, "structure": {"cell": {"a": 4.787, "c": 9.189}, "sites": [["Ni", "2a", 0, 0, 0], ["Ta", "4e", 0, 0, 0.3312], ["O", "4f", 0.3117, 0.3117, 0], ["O", "8j", 0.2963, 0.2963, 0.3239]], "relaxed_in": "PBE+U (U = 6.2 eV on Ni)", "starting_structure": "a measured one from the Crystallography Open Database"}, "notes_on_the_results": {"notes": ["Electronic permittivity ε∞, with the ions held: 5.35 in the plane of a and b and 5.88 along c, with a mean of 5.53. Well below the gap and above the vibrations, the mean gives a refractive index of 2.352, and the birefringence is 0.111, with the higher index for a field along c.", "Born charges in e, as means over directions: Ni +2.40 (principal values +1.91, +2.61 and +2.67), Ta +7.34 (principal values +6.13, +7.89 and +8.00), O1 −2.69 (principal values −4.08, −2.80 and −1.19), O2 −2.92 (principal values −5.35, −2.17 and −1.25).", "Static permittivity, with the ions free and the cell held: 31.5 in the plane of a and b and 38.3 along c, with a mean of 33.8. Of the 28.3 that the ions add to the mean, 10.4 comes from the vibration at 256 cm⁻¹ (kinetic energy 80% O and 12% Ta), 8.59 from that at 219 cm⁻¹ (35% O, 33% Ni and 32% Ta) and 3.99 from that at 232 cm⁻¹ (50% O, 27% Ni and 23% Ta). The lowest vibration that adds 0.1 or more is at 180 cm⁻¹ (69% Ni and 23% Ta), and adds 1.84. The polar vibrations' mean frequency, weighted by what each adds and taken over inverse squares, is 241 cm⁻¹.", "Optical vibrations at Γ, without the longitudinal shift, run from 22 to 850 cm⁻¹, and number 51. The lowest one's kinetic energy is 99% Ta, and the highest one's 99% O. With the field that a long polar wave brings, the polar vibrations reach 839 cm⁻¹ at most, so the highest frequency is still the 850 of one that isn't polar."]}, "run_times": {"this_calculation": ["Our DFT code, PBE+U DFPT Γ-point phonons, permittivity and Born charges with their ground state (36 atoms, 32 k-points, 32-point k-mesh for the field's response in a reduced basis, spin-polarised): 2.2 h on 16 vCPUs (Intel Xeon)."]}}